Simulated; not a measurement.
{"formula": "Sc2TiZn3", "space_group": "P4/mmm", "property": "Bader charges", "method": {"name": "r²SCAN, with Bader's analysis of the density", "program": "our DFT code", "known_error": "In our tests on over 100 crystals, our DFT code's and VASP's mean charges of an element differed by 0.01 e in the median, and by about 0.3 e at most, in perchlorates, where our DFT code's match a calculation with all the electrons."}, "notes": ["Sites are numbered by element in the order of the structure's list, and are given only where an element's atoms differ by 0.05 e or more.", "A Bader charge is not an oxidation state: in a salt it's usually smaller, and in an alloy it also counts how the atoms share the space.", "Our own script averages the atoms' charges, and gives any maximum of the density on a bond between two like atoms of a non-metal or metalloid to those atoms.", "Electrons between the atoms, as in an electride, count as an atom's unless the density has a maximum there.", "The remaining notes are on the crystal's structure and ground state.", "r²SCAN can give a metal moments that are too large, or that the real one lacks, and can choose the wrong order."], "caution": "The crystal's structure or ground state is in some doubt; see the notes after the results.", "structure": {"cell": {"a": 3.3, "c": 9.598}, "sites": [["Sc", "2g", 0, 0, 0.3244], ["Ti", "1a", 0, 0, 0], ["Zn", "1d", 0.5, 0.5, 0.5], ["Zn", "2h", 0.5, 0.5, 0.1507]], "relaxed_in": "r²SCAN", "starting_structure": "a calculated one from the Alexandria database"}, "values": {"mean_charges_e": {"Sc": 1.44, "Ti": 1.03, "Zn": -1.3}, "charges_of_unlike_sites_e": {"Zn1": -1.45, "Zn2": -1.23}, "mean_basin_volumes_Å3": {"Sc": 12.1, "Ti": 13.0, "Zn": 22.4}}, "ground_state": {"method": "r²SCAN", "program": "our DFT code", "energy_above_hull_meV_per_atom": 21, "magnetic_order": "antiferromagnetic"}, "notes_on_the_results": {"notes": ["The remaining notes are on the crystal's structure and ground state.", "In its magnetic order, a distortion strains the crystal by up to 0.2%, which is averaged out in the structure that is given."]}, "run_times": {"this_property": ["Our DFT code, r²SCAN single point with Bader charges (12 atoms, 440 k-points, spin-polarised): 25 s on 16 vCPUs (AMD EPYC)."]}}